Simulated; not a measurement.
{"step": "cyclo[C(CH2CH3)CH2CH2CHCH]* → EtCpH* + H*", "abbreviations": {"EtCpH": "1-ethylcyclopentadiene, C7H10"}, "face": "Co(0001)", "about": "Part of a network of reactions for the thermal atomic layer deposition of Co on itself. The slab was cut from the crystal at rev-vdW-DF2's lattice (a = 2.478, c = 4.003 Å), and is 6.0 Å thick, with its lowest 50% of atoms held. It's a magnet in rev-vdW-DF2, with up to 1.7 μB on an atom, and the learned potentials that proposed its structures take no spin. In rev-vdW-DF2's tests of this slab with Cl, CO and an adatom, a finer k-mesh than the energies' moved an energy of adsorption by up to 0.02 eV (1.2%), a wider cell (where the site was the same) by 0.01 eV (0.7%), and more held layers by 0.02 eV (0.9%), where the percentages are of those energies' mean size. r²SCAN+rVV10 makes the clean slab a stronger magnet than rev-vdW-DF2 does (1.80 μB an atom against 1.67), and can stand apart on it: counted from CH₄ and H₂, it puts a C atom 0.67 eV higher, against at most 0.13 on the pure metals without spin.", "method": "Plane-wave PAW DFT in our DFT code. rev-vdW-DF2 made the structures and vibrations, from starts that learned potentials proposed, and r²SCAN+rVV10, optB88-vdW and RPBE are single points on those structures. optB88-vdW is close kin to rev-vdW-DF2, so their agreement shows little, and RPBE has no dispersion, so it binds large fragments too weakly. A star marks what is adsorbed. Each fragment is alone in its cell on a clean face, where a film that grows is crowded and rough. Energies are electronic, with no zero-point energy unless they say so. The slab is Co64, with its lowest 32 atoms held, in a cell of 0.85 nm² by 25 Å, with a dipole correction. Its k-mesh is 2×2 shifted for structures and 3×3 shifted for energies, which are extrapolated from a Gaussian smearing of 0.2 eV. Each energy had a search for lower electronic states. rev-vdW-DF2's also tested for a magnet, and the other methods have spin only where it found one. Wavenumbers are with the slab held still, so by the reduced mass the stretch of a bond to one of its atoms is too low, by up to about half where that atom is much the lighter. Reactants and products are each at their lowest found, and apart, from runs that aren't among those timed here. Atoms count as bonded within 1.22 times the sum of their covalent radii plus 0.1 Å, and hollows of different stacking aren't told apart.", "search": "The learned potential PET-MAD began 18 scans and 40 guesses with the bonds half made, and refined the lowest, which it also tried at 24 other places. Another learned potential climbed from 32 copies of the lowest tops. DFT tried 4 of the lowest paths, and a lower one may exist. Moves between sites and conformers are taken to be faster than the step. One calculator jumped between all these structures, which is the likely cause of any warning on its trajectory's energy.", "known_errors": ["Against 15 barriers of small molecules on Ru, Rh, Ir and NiAl, derived from measurements (three are those of functionals that match molecular beams, one of them RPBE), the mean absolute error was 0.41 eV (46% of the mean size) in rev-vdW-DF2, 0.50 (55%) in r²SCAN+rVV10, 0.35 (39%) in optB88-vdW and 0.16 (18%) in RPBE. On average rev-vdW-DF2 put the 7 from the gas 0.56 eV (77%) too low, the 5 splittings on the surface 0.29 eV (31%) too low and the 3 recombinations 0.28 eV (22%) too high. In rev-vdW-DF2, 29 differences between them of over 0.2 eV (0.87 on average) were 58% off, and 86% had the right sign. So rev-vdW-DF2 missed our pass mark (0.2 eV and 25%, with differences under 50% off and 85% right in sign). RPBE met it. Trends between faces are barely tested. No measured case had a halogen, a precursor or a large ligand, or was on Mo or a silicide.", "A random 162 steps were searched again on PET-MAD alone, about three times as hard and from another seed. In rev-vdW-DF2 its top was over 0.1 eV lower (about 14% of a typical barrier) in 24, and that much higher in 11. Only 10 of the lower ones were converged saddles that lead to the products, and those were at most 0.5 eV lower.", "As a test of the program alone, VASP made r²SCAN+rVV10 single points on the same structures for 1099 steps of smaller fragments without spin. Its barriers differed from our DFT code's by a mean 0.004 eV (0.6% of their mean size), and by at most 0.03."], "outcome": "The top is a saddle that was converged on DFT's forces, with a negative curvature along its mode. DFT relaxations from its two sides gave the structures before and after it. Those could stop at 0.05 eV/Å, so either may be a shelf and no true minimum.", "top_above_the_reactants_eV": {"rev-vdW-DF2": 0.29, "r²SCAN+rVV10": 0.34, "optB88-vdW": 0.38, "RPBE": 0.44, "range": "0.15 eV, 41% of their mean size (0.09 eV without RPBE)"}, "reaction_energy_eV": {"rev-vdW-DF2": -0.36, "r²SCAN+rVV10": -0.43, "optB88-vdW": -0.28, "RPBE": -0.19, "range": "0.24 eV, 76% of their mean size (0.15 eV without RPBE)", "signs": "agree"}, "rates": {"about": "By transition-state theory, at kT/h over the highest in free energy of the top and the two sides, with no tunnelling, diffusion or count of equivalent paths. Where two fragments meet, a constant is per site, and is to be multiplied by both coverages. The adsorbate's atoms vibrate harmonically on a rigid slab, with imaginary modes and those under 50 cm⁻¹ raised to that, which understates the entropy of what is loosely bound.", "°C": [200, 300, 400], "forward": {"rev-vdW-DF2_zero_point_change_to_the_top_eV": -0.14, "rev-vdW-DF2_prefactor_over_the_top_at_300_°C_per_s": "7.7e+12", "log10_rate_constant_per_s": {"rev-vdW-DF2": [11.2, 11.5, 11.8], "r²SCAN+rVV10": [10.6, 11.1, 11.4], "optB88-vdW": [10.2, 10.7, 11.1], "RPBE": [9.6, 10.2, 10.7], "range": [1.6, 1.3, 1.1], "range_without_RPBE": [1.0, 0.8, 0.7]}}, "backward": {"rev-vdW-DF2_zero_point_change_to_the_top_eV": -0.02, "rev-vdW-DF2_prefactor_over_the_top_at_300_°C_per_s": "1.1e+13", "log10_rate_constant_per_s": {"rev-vdW-DF2": [6.3, 7.5, 8.4], "r²SCAN+rVV10": [4.9, 6.4, 7.4], "optB88-vdW": [6.2, 7.4, 8.3], "RPBE": [6.5, 7.7, 8.6], "range": [1.6, 1.3, 1.2], "range_without_RPBE": [1.4, 1.1, 1.0]}}}, "in_rev-vdW-DF2": {"apart": {"cyclo[C(CH2CH3)CH2CH2CHCH]*": "C to 1 Co (×2); C to 3 Co", "EtCpH*": "C to 1 Co (×3); C to 2 Co", "H*": "H to 3 Co"}, "along_the_path": {"before": {"eV_against_the_top_on_the_structures_mesh": -0.28, "parting_C13–H15_Å": 1.12, "bonded": "C to 1 Co (×2); C to 3 Co"}, "top": {"eV_against_the_top_on_the_structures_mesh": 0.0, "parting_C13–H15_Å": 1.48, "bonded": "C to 1 Co (×2); C to 2 Co (×2); H to 1 Co"}, "after": {"eV_against_the_top_on_the_structures_mesh": -0.2, "parting_C13–H15_Å": 2.16, "bonded": "C to 1 Co (×3); C to 2 Co; H to 3 Co"}}, "at_the_top": {"bonds_to_the_slab_Å": {"C8–Co(s)": [2.06], "C9–Co(s)": [2.1, 2.33], "C11–Co(s)": [2.13, 2.23], "C13–Co(s)": [2.09], "H15–Co(s)": [1.59]}, "own_bonds_Å": {"C1–C5": 1.52, "C5–C8": 1.52, "C8–C9": 1.46, "C9–C11": 1.49, "C11–C13": 1.47, "C8–C16": 1.53, "C13–C16": 1.52}, "bader_charge_e": -0.52, "bader_charges_e": {"C1": 0.01, "C5": 0.05, "C8": -0.11, "C9": -0.21, "C11": -0.21, "C13": -0.1, "C16": 0.03}, "work_function_eV": {"clean": 5.21, "with_it": 3.9}, "d_band_centre_of_the_bonded_atoms_when_clean_eV": -1.39, "moment_of_the_cell_μB": {"clean": 106.89, "with_it": 105.1}, "largest_move_of_a_slab_atom_Å": 0.21, "wavenumbers_cm-1": "666i 63 85 113 126 141 190 216 245 300 357 404 430 512 553 610 704 743 769 840 883 909 911 941 948 1030 1034 1037 1077 1106 1134 1170 1221 1229 1241 1260 1297 1323 1360 1401 1414 1419 1436 1600 2835 2849 2852 2875 2908 2968 2970 3005 3007 3033", "structure_Å": "C1 0.00 0.00 3.22; H2 0.55 -0.80 3.74; H3 0.54 0.20 2.28; H4 0.07 0.91 3.84; C5 -1.45 -0.40 2.97; H6 -1.48 -1.38 2.44; H7 -1.95 -0.57 3.94; C8 -2.27 0.62 2.21; C9 -3.66 0.32 1.89; H10 -4.11 -0.62 2.23; C11 -4.44 1.59 1.89; H12 -5.48 1.61 2.27; C13 -3.53 2.68 2.28; H14 -3.96 3.49 2.88; H15 -3.05 3.64 1.26; C16 -2.24 2.05 2.76; H17 -1.33 2.62 2.50; H18 -2.26 2.00 3.87; Co(s) -2.47 0.49 0.17; Co(s) -5.00 0.55 0.00; Co(s) -3.80 2.72 0.20"}}, "run_times": ["a search for a fragment's poses with the learned potential PET-MAD (82 atoms): 537 s on 16 vCPUs (Intel Xeon).", "a search for a step's saddles with the learned potential PET-MAD (82 atoms): 1,242 s on 16 vCPUs (AMD EPYC).", "rev-vdW-DF2 search for a saddle and its ends in our DFT code, with the learned potential PET-MAD choosing the steps, 2 runs (82 atoms): 657 to 6,920 s each on 16 vCPUs (AMD EPYC, Intel Xeon).", "rev-vdW-DF2 relaxation of a slab in our DFT code (64 atoms): 82 s on 16 vCPUs (Intel Xeon).", "rev-vdW-DF2 single point on a slab in our DFT code, with a search for lower electronic states, 3 runs (64 to 82 atoms): 122 to 431 s each on 16 vCPUs (AMD EPYC, Intel Xeon).", "r²SCAN+rVV10 single point on a slab in our DFT code, with a search for lower electronic states, 2 runs (64 to 82 atoms): 301 to 368 s each on 16 vCPUs (AMD EPYC).", "optB88-vdW single point on a slab in our DFT code, with a search for lower electronic states, 2 runs (64 to 82 atoms): 136 to 225 s each on 16 vCPUs (AMD EPYC).", "RPBE single point on a slab in our DFT code, with a search for lower electronic states, 2 runs (64 to 82 atoms): 103 to 272 s each on 16 vCPUs (AMD EPYC, Intel Xeon).", "searches for saddles and their ends with a learned potential, and not DFT (82 atoms): 13 s on one shared H100.", "rev-vdW-DF2 force constants of an adsorbate by finite differences in our DFT code, 3 runs (82 atoms): 860 to 2,261 s each on 16 vCPUs (AMD EPYC, Intel Xeon)."]}